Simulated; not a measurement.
{"formula": "YMnGe", "space_group": "Pnma", "property": "phonon spectrum", "method": {"name": "harmonic phonons by finite displacements in r²SCAN", "program": "The DFT code for the forces and phonopy 4.13 for the interpolation, with our own scripts for the force constants and sums", "known_error": "In our tests on crystals that r²SCAN makes magnetic metals, the highest optical frequency at Γ, without any longitudinal shift, was typically 4% from the measured one and at worst 19% (12 crystals), but it gave a stable ferromagnet (hcp Co) a large imaginary mode in two programs."}, "notes": ["The force constants are from frozen waves at 10 distinct wavevectors, on a superlattice that is at least 14 Å across.", "The k-mesh stands for a supercell 43 Å across, and not the 48 or more that we aim at in a metal, to keep within our limits on one calculation's memory and time.", "Its magnetic state has less symmetry than its space group, as has any distortion that comes with it, which can split modes, and where it makes two kinds of one named point, the softer is listed.", "The electrons are smeared by 0.15 eV, which weakens any anomaly that comes from the Fermi surface.", "The sums over the modes are given whether or not the crystal survives to each temperature, and leave out anharmonicity, thermal expansion, the electrons' part and the spins' part.", "The k-points can move a metal's low modes far: in our tests a denser mesh raised one by half in one metal, and made a large imaginary one real in another.", "An instability that the Fermi surface causes between the calculated wavevectors could be missed, as could a weak one to a uniform strain.", "The Debye temperature is that of a Debye spectrum with the same mean frequency, and can lie far from the usual one, which rests on the sound waves.", "The dispersion's lines are in the reciprocal axes of the conventional cell, and run from Γ up to the wave that doubles the primitive cell. A point with * is interpolated, which is least sure for the lowest branches, and can make a real mode imaginary. The moments make some equivalent directions unlike. Each line is only one of those, and its indices don't say which.", "Wavevectors q are in the reciprocal axes of the conventional cell.", "The remaining notes are on the crystal's structure and ground state.", "A real form can lie above another if it is made at high pressure or temperature. DFT can also misrank two forms, as r²SCAN puts rutile above anatase, and hcp Co above bcc.", "A non-collinear magnetic order, of which none was calculated, may be lower.", "r²SCAN can give a metal moments that are too large, or that the real one lacks, and can choose the wrong order.", "r²SCAN's large moments on Mn made several metals' volumes over 5% too large in our tests."], "caution": "The crystal's structure or ground state is in some doubt; see the notes after the results.", "values": {"has_imaginary_modes": false, "highest_frequency_cm-1": 227, "optical_frequencies_at_gamma_cm-1": [93, 104, 110, 113, 114, 123, 123, 124, 126, 128, 136, 143, 150, 152, 152, 161, 161, 162, 166, 166, 176, 180, 181, 185, 190, 198, 207, 215, 215, 218, 222, 224, 227], "frequencies_at_zone_boundary_cm-1": {"q = (0, 0, 1/2)": [58, 59, 68, 70, 81, 83, 100, 102, 126, 127, 128, 128, 134, 140, 142, 142, 142, 142, 162, 164, 169, 172, 175, 176, 177, 183, 187, 189, 201, 205, 216, 216, 218, 221, 226, 227], "q = (1/2, 0, 0)": [64, 67, 76, 78, 93, 95, 111, 112, 119, 120, 127, 130, 138, 140, 145, 146, 147, 148, 154, 156, 159, 159, 164, 169, 177, 183, 189, 190, 201, 204, 214, 215, 218, 221, 223, 227], "q = (0, 1/2, 0)": [77, 77, 102, 102, 108, 108, 118, 118, 123, 123, 127, 127, 135, 135, 144, 144, 151, 151, 153, 153, 157, 157, 163, 163, 183, 183, 195, 195, 206, 206, 207, 207, 217, 217, 225, 225], "q = (1/2, 0, 1/2)": [79, 80, 80, 83, 95, 96, 98, 100, 115, 121, 124, 126, 142, 144, 148, 149, 150, 153, 154, 157, 157, 159, 160, 161, 175, 187, 188, 192, 201, 204, 216, 217, 219, 222, 222, 226], "q = (0, 1/2, 1/2)": [83, 83, 93, 93, 108, 108, 113, 113, 127, 127, 134, 134, 137, 137, 138, 138, 147, 147, 150, 150, 159, 159, 170, 170, 186, 186, 193, 193, 202, 202, 209, 209, 220, 220, 222, 222], "q = (1/2, 1/2, 0)": [88, 88, 91, 91, 110, 110, 113, 113, 126, 126, 127, 127, 141, 141, 142, 142, 153, 153, 154, 154, 161, 161, 165, 165, 185, 185, 188, 188, 203, 203, 207, 207, 220, 220, 221, 221], "q = (1/2, 1/2, 1/2)": [89, 89, 90, 90, 111, 111, 119, 119, 125, 125, 130, 130, 137, 137, 139, 139, 152, 152, 154, 154, 158, 158, 165, 165, 188, 188, 190, 190, 203, 203, 206, 206, 219, 219, 221, 221]}, "dispersion_cm-1": {"(ζ, 0, 0)": {"ζ = 0": [0, 0, 0, 93, 104, 110, 113, 114, 123, 123, 124, 126, 128, 136, 143, 150, 152, 152, 161, 161, 162, 166, 166, 176, 180, 181, 185, 190, 198, 207, 215, 215, 218, 222, 224, 227], "ζ = 1/4*": [35, 41, 61, 86, 99, 100, 106, 115, 122, 123, 126, 129, 136, 143, 143, 148, 149, 153, 155, 158, 161, 161, 164, 175, 177, 182, 186, 191, 199, 205, 215, 216, 217, 222, 223, 227], "ζ = 1/2": [64, 67, 76, 78, 93, 95, 111, 112, 119, 120, 127, 130, 138, 140, 145, 146, 147, 148, 154, 156, 159, 159, 164, 169, 177, 183, 189, 190, 201, 204, 214, 215, 218, 221, 223, 227]}, "(0, ζ, 0)": {"ζ = 0": [0, 0, 0, 93, 104, 110, 113, 114, 123, 123, 124, 126, 128, 136, 143, 150, 152, 152, 161, 161, 162, 166, 166, 176, 180, 181, 185, 190, 198, 207, 215, 215, 218, 222, 224, 227], "ζ = 1/4*": [65, 68, 84, 92, 100, 101, 104, 117, 121, 122, 128, 131, 133, 138, 140, 141, 151, 151, 153, 159, 160, 164, 170, 175, 181, 187, 187, 195, 199, 202, 214, 217, 219, 219, 221, 222], "ζ = 1/2": [77, 77, 102, 102, 108, 108, 118, 118, 123, 123, 127, 127, 135, 135, 144, 144, 151, 151, 153, 153, 157, 157, 163, 163, 183, 183, 195, 195, 206, 206, 207, 207, 217, 217, 225, 225]}, "(0, 0, ζ)": {"ζ = 0": [0, 0, 0, 93, 104, 110, 113, 114, 123, 123, 124, 126, 128, 136, 143, 150, 152, 152, 161, 161, 162, 166, 166, 176, 180, 181, 185, 190, 198, 207, 215, 215, 218, 222, 224, 227], "ζ = 1/4*": [31, 36, 44, 85, 96, 97, 103, 116, 122, 124, 127, 128, 131, 137, 140, 146, 148, 151, 156, 166, 166, 169, 173, 174, 178, 183, 186, 190, 199, 206, 215, 215, 220, 220, 225, 227], "ζ = 1/2": [58, 59, 68, 70, 81, 83, 100, 102, 126, 127, 128, 128, 134, 140, 142, 142, 142, 142, 162, 164, 169, 172, 175, 176, 177, 183, 187, 189, 201, 205, 216, 216, 218, 221, 226, 227]}}, "density_of_states": {"bin_width_cm-1": 20, "percent_of_modes": [0, 0, 1, 3, 9, 10, 15, 19, 10, 12, 13, 7]}, "mean_frequency_cm-1": 154, "mean_frequency_by_element_cm-1": {"Y": 142, "Mn": 161, "Ge": 158}, "debye_temperature_of_the_mean_frequency_K": 295, "widest_gap_cm-1": 0, "zero_point_energy_meV_per_atom": 28.6, "vibrational_free_energy_meV_per_atom": {"50 K": 28, "100 K": 25, "200 K": 5, "298 K": -25, "600 K": -162, "1000 K": -403}, "vibrational_entropy_J_per_K_mol_atoms": {"50 K": 2.8, "100 K": 11.1, "200 K": 25.0, "298 K": 34.3, "600 K": 51.3, "1000 K": 63.9}, "isochoric_heat_capacity_J_per_K_mol_atoms": {"50 K": 7.1, "100 K": 16.8, "200 K": 22.4, "298 K": 23.8, "600 K": 24.6, "1000 K": 24.8}, "isochoric_specific_heat_at_298_K_J_per_g_K": 0.329, "mean_on_site_force_constant_N_per_m": {"Y": 113, "Mn": 90, "Ge": 117}, "rms_displacement_along_one_axis_at_298_K_Å": {"Y": 0.076, "Mn": 0.086, "Ge": 0.081}, "rms_displacement_along_one_axis_at_0_K_Å": {"Y": 0.038, "Mn": 0.046, "Ge": 0.041}, "rms_displacement_by_axis_at_298_K_Å": {"Y": {"a": 0.075, "b": 0.077, "c": 0.076}, "Mn": {"a": 0.087, "b": 0.086, "c": 0.086}, "Ge": {"a": 0.077, "b": 0.072, "c": 0.092}}}, "structure": {"cell": {"a": 7.102, "b": 4.136, "c": 8.177}, "sites": [["Y", "4c", 0.0235, 0.25, 0.1753], ["Mn", "4c", 0.1389, 0.25, 0.5582], ["Ge", "4c", 0.2742, 0.25, 0.8797]], "relaxed_in": "r²SCAN", "starting_structure": "a measured one from the Crystallography Open Database"}, "ground_state": {"method": "r²SCAN", "program": "dft", "energy_above_hull_meV_per_atom": 12, "magnetic_order": "antiferromagnetic"}, "notes_on_the_results": {"notes": ["The zone's boundary is listed only where a wave doubles the cell. The softest mode there has 43% of its kinetic energy on Y, 33% on Ge and 24% on Mn, and moves the atoms mostly along a.", "The spectrum has no gap wider than 6 cm⁻¹.", "The forces are those of its calculated antiferromagnetic order at 0 K.", "The remaining notes are on the crystal's structure and ground state.", "The crystal lies 12 meV per atom above another structure of this formula, one built by analogy with a form of YMnSi, in space group P4/nmm.", "In its magnetic order, a distortion strains the crystal by up to 0.3% and shifts atoms by up to 0.01 Å, which is averaged out in the structure that is given."]}, "run_times": {"this_property": ["r²SCAN single point, 133 runs (spin-polarised): from 43 s (24 atoms, 128 k-points) to 45 min (96 atoms, 32 k-points) on 16 vCPUs, summing to 22 h.", "phonopy, phonon spectrum and thermal properties from given force constants (12 atoms): 2 s on 4 vCPUs (AMD EPYC).", "phonopy, phonon density of states from given force constants (12 atoms): 1 s on 4 vCPUs (AMD EPYC).", "phonopy, phonon dispersion from given force constants (12 atoms): 1 s on 4 vCPUs (AMD EPYC).", "Together these used 348 vCPU-hours."]}}